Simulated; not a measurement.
{"formula": "TiPtGe", "space_group": "Pnma", "property": "orbital make-up of the electronic states", "method": {"name": "r²SCAN, with Löwdin's projections of the states", "program": "our DFT code", "known_error": "In our tests on 61 crystals, our DFT code and VASP agreed within 0.05 eV on a centre and 1 point on a share nine times in ten, but another choice of orbitals often changes a share by 10 to 60% of itself, and typically moves a centre by 0.1 eV, or by 0.3 for an early metal's d and 0.7 for a metal's p."}, "notes": ["Our DFT code projects the states on free atoms' orbitals, made orthogonal by Löwdin's method, and our own script averages over energy, so counts and shares are approximate.", "A shell's centre is the mean energy of the middle 80% of its filled states, over all its element's atoms, and its marks are the means around their 10% and 90% points. Its count includes its share of the bonds, so a formally empty shell has one too.", "Energies are from the Fermi level, and states are counted down to −12 eV, or −17 for Ti 3d, Ge 4s and Ge 4p. A shell may have gaps between its marks, so its centre is a mean and needn't be a level. Weight in a distant band can pull a mark far out, and the centre too.", "Densities of states are of both spins, and are converged to about 5%, except beside narrow peaks and in dips. Those at the Fermi level are averaged over about 0.1 eV, so beside a steep edge they take in its tail.", "The rest of the states lies in shells that aren't named, such as most elements' outer s, or in no orbital, as between the atoms. Most metals' empty p shells aren't projected on, so their neighbours' counts and shares take in part of that weight.", "These states are calculated without spin–orbit coupling, which would split Pt 5d."], "caution": "The crystal's structure or ground state is in some doubt; see the notes after the results.", "structure": {"cell": {"a": 6.406, "b": 3.88, "c": 7.516}, "sites": [["Ti", "4c", 0.0314, 0.25, 0.1819], ["Pt", "4c", 0.1458, 0.25, 0.5648], ["Ge", "4c", 0.2451, 0.25, 0.8788]], "relaxed_in": "r²SCAN", "starting_structure": "a calculated one from the Materials Cloud three-dimensional crystals database, as copied in the data set Massive Atomic Diversity"}, "values": {"filled_shells": {"Ti 3d": {"electrons_per_atom": 2.9, "centre_eV": -1.95, "lower_mark_eV": -5.8, "upper_mark_eV": -0.3}, "Pt 5d": {"electrons_per_atom": 9.0, "centre_eV": -4.3, "lower_mark_eV": -6.3, "upper_mark_eV": -2.0}, "Ge 4s": {"electrons_per_atom": 1.4, "centre_eV": -9.91, "lower_mark_eV": -11.4, "upper_mark_eV": -4.0}, "Ge 4p": {"electrons_per_atom": 3.2, "centre_eV": -4.18, "lower_mark_eV": -6.9, "upper_mark_eV": -1.1}}, "states_at_the_fermi_level_per_eV_per_atom": 0.12, "mean_states_per_eV_per_atom_in_ranges_from_the_fermi_level": {"−1.5 to 0 eV": 0.58, "−0.3 to 0 eV": 0.38, "0 to 0.3 eV": 0.14, "0 to 1.5 eV": 0.89}, "shares_at_the_fermi_level_percent": {"Ti 3d": 71, "Pt 5d": 16, "Ge 4p": 9, "the rest": 4}, "states_at_the_fermi_level_per_eV_per_atom_of_its_element": {"Ti 3d": 0.26, "Pt 5d": 0.06, "Ge 4s": 0.002, "Ge 4p": 0.033}}, "ground_state": {"method": "r²SCAN", "program": "our DFT code", "energy_above_hull_meV_per_atom": 131, "magnetic_order": "none"}, "notes_on_the_results": {"notes": ["Within 1.5 eV of the Fermi level the density of states, per eV and atom and averaged over about 0.1 eV, is highest (1.42) at +1.35 eV. Within 1.5 eV of the Fermi level it is lowest (0.096) at +0.05 eV.", "The remaining notes are on the crystal's structure and ground state.", "The crystal lies 131 meV per atom above another structure of this formula, one from the Materials Project in space group F-43m.", "The ground state's bands, in r²SCAN, touch or overlap only slightly, and that functional can close a real gap."]}, "run_times": {"this_property": ["Our DFT code, r²SCAN single point with density of states (12 atoms, 270 k-points, 1,530-point k-mesh for the density of states): 38 s on 16 vCPUs (AMD EPYC)."]}}